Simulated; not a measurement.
{"series": "Guests making the same hops into vacancies of amorphous TiSi, in which only the guest changes", "guest": "Li", "host": "amorphous TiSi", "what": "One Li atom on a site of Ti, hopping into a vacancy of that site's element beside it. A real glass needn't diffuse by vacancies, which can close up, above all when it's warm.", "method": "Plane-wave PAW DFT in our DFT code, in neutral cells at the host's own lattice, with a Gaussian smearing of 0.1 eV and no vibrational terms. r²SCAN relaxed the atoms to about 0.025 eV/Å, and ran climbing-image elastic bands to 0.06, at the one k-point (¼, ¼, ¼) and without the program's default test that a top has only one unstable direction. Its energies are single points with a search for lower electronic states, on a shifted 2×2×2 mesh, with a smooth cutoff centred on 510 eV, and are extrapolated to no smearing. PBEsol and RPBE have the same structures, scaled to the host's volume in that functional, with no relaxation or search of their own, so a very low barrier can come out negative. They start from r²SCAN's state, or for a foreign guest from V to Ni afresh, with a moment on it.", "search": "The learned potential PET-MAD-S 1.6 tried 24 random vacancies, each with up to three of its nearest like atoms. 23 stayed open at both ends of a hop with a barrier, and each took its easiest such hop. r²SCAN ran 12 of them for the host's own atom, and these are among those that it confirmed. So they aren't a fair sample of all its sites, and probably favour that atom over a guest. A guest starts from that atom's band. The potential also relaxed three bowed paths for it, and r²SCAN ran the lowest that went another way, if that was about as low. Other neighbours' hops, and the vacancy's way back round the guest, weren't tried.", "definitions": "The substitution energy is that of exchanging a host atom for the guest, with both elements as reservoirs. It and the binding count from any lower state to which the host relaxed once its atom was put back (host_settled_by_eV). A vacancy's formation energy is against its own element too. The binding is positive where the guest makes the vacancy cheaper to form. The barrier is the path's top over its start. The activation over the host's own atom is the guest's barrier, less that atom's on the same hop and less the binding. An element's reference is its crystal, relaxed in each functional: body-centred cubic Li; hexagonal close-packed Ti. A rate is (kT/h) exp(−barrier/kT), with that prefactor assumed, for a guest that is already at the start. It ignores the hop back, and so is no rate of diffusion. Neighbours lie within 0.45 Å of the sum of the two covalent radii. Charges and volumes are Bader's, and are null where the program warned of unstable basins at or beside the guest, and for Be, whose charges proved erratic. Moments are Hirshfeld's, and in a host that is otherwise no magnet a small one on the cell alone may be an artefact. atoms_near lists those within 3.6 Å of the guest, by their x, y and z from it in Å. band is at the one k-point, and gives each image's distance of the guest from its start in Å, and its energy in eV. Of the other bands, an unfinished one was usually stopped as too high, so its top is no saddle, and one to no well ends under 0.05 eV below its top. band's_warnings are the program's own codes. estimated_change_at_a_relaxed_volume_eV comes from the pressures and the bulk modulus, and isn't included in any value.", "lab_check": "This sort of host hasn't been checked. In metallic glasses, changes between guests in the main method's mean activation over the host's own atom missed those in measured activation energies of diffusion by 105% of their size.", "known_errors": "Sites differ, and one guest's barriers in one host scatter by a median 60% of their mean. A missed path leaves a barrier too high. Twice as many bowed paths from another seed moved 48 barriers by a mean of 0.000 eV (0.0% of their mean size). Going from the one k-point to the mesh moved 1309 barriers of voids and vacancies by a mean of 0.05 eV (5% of their mean size), and a 3×3×3 mesh then moved 16 voids' barriers by a mean of 0.02 eV (1% of their mean size). VASP's r²SCAN, on the same structures, differed from 23 barriers by a mean of 0.005 eV (0.5% of their mean size). The test of a top's order left 13 voids' barriers unchanged, 12 of them in metallic glasses. Three more, in trial cells of nitrides, gave no comparison, as the repeat found a lower start. No larger cell was tried.", "the_host": {"cells": "3 periodic cells with no surface, chosen from four or five for a low energy and no strong Bragg peak, though so small a cell can be partly ordered or demixed. Learned potentials quenched them from the melt (NEP89, under 1 GPa, at about 2, 10 and 30 K/ps). The learned PET-MAD-S 1.6 annealed each briefly and kept whichever of 450 or more local disturbances, swaps of unlike atoms among them, lowered it, and r²SCAN relaxed it to about zero stress. Such a glass can still settle further, and a deposited film can be more porous, less pure or crystalline.", "atoms_in_a_cell": {"Si": 54, "Ti": 54}, "in_r²SCAN_without_spin": {"density_g_cm3": 4.21, "one_cell's_rough_bulk_modulus_GPa": 140, "states_at_the_Fermi_level_per_eV_and_atom": 0.58, "mean_Bader_charges_e": {"Si": -1.16, "Ti": 1.16}}}, "over_the_hops": {"on_Ti_sites": {"substitution_energy_eV": {"count": 4, "mean": {"r²SCAN": 1.09, "PBEsol": 1.16, "RPBE": 1.0}, "r²SCAN's_range": [0.94, 1.25], "r²SCAN's_standard_error": 0.06, "methods'_agreement_beyond_0.05_eV": {"on_each_member's_sign": {"agree": 4, "disagree": 0}, "on_each_pair's_order": {"agree": 5, "disagree": 0, "too_close_to_tell": 1}}}, "binding_to_the_vacancy_eV": {"count": 3, "mean": {"r²SCAN": -0.06, "PBEsol": -0.05, "RPBE": -0.06}, "r²SCAN's_range": [-0.14, 0.06], "r²SCAN's_standard_error": 0.06, "methods'_agreement_beyond_0.05_eV": {"on_each_member's_sign": {"agree": 3, "disagree": 0}, "on_each_pair's_order": {"agree": 2, "disagree": 0, "too_close_to_tell": 1}}}, "barrier_eV": {"count": 3, "mean": {"r²SCAN": 0.27, "PBEsol": 0.31, "RPBE": 0.27}, "r²SCAN's_range": [0.1, 0.47], "r²SCAN's_standard_error": 0.11, "methods'_agreement_beyond_0.05_eV": {"on_each_member's_sign": {"agree": 3, "disagree": 0}, "on_each_pair's_order": {"agree": 3, "disagree": 0}}}, "activation_over_the_host's_own_atom_eV": {"count": 2, "mean": {"r²SCAN": -0.76, "PBEsol": -0.8, "RPBE": -0.69}, "r²SCAN's_range": [-0.92, -0.6], "r²SCAN's_standard_error": 0.16, "methods'_agreement_beyond_0.05_eV": {"on_each_member's_sign": {"agree": 2, "disagree": 0}, "on_each_pair's_order": {"agree": 1, "disagree": 0}}}}}, "hops": [{"hop": 1, "cell": 1, "between_sites_of": "Ti", "barrier_eV": {"r²SCAN": 0.1, "PBEsol": 0.15, "RPBE": 0.11}, "end_over_start_eV": {"r²SCAN": -0.32, "PBEsol": -0.25, "RPBE": -0.29}, "substitution_energy_eV": {"r²SCAN": 0.94, "PBEsol": 0.99, "RPBE": 0.84}, "binding_to_the_vacancy_eV": {"r²SCAN": -0.09, "PBEsol": -0.1, "RPBE": -0.09}, "activation_over_the_host's_own_atom_eV": {"r²SCAN": -0.6, "PBEsol": -0.57, "RPBE": -0.5}, "barrier_of_the_host's_own_atom_eV": {"r²SCAN": 0.79, "PBEsol": 0.83, "RPBE": 0.7}, "vacancy's_formation_energy_with_no_guest_eV": {"r²SCAN": 2.57, "PBEsol": 2.69, "RPBE": 2.38}, "log10_of_the_hop's_rate_per_s": {"100 °C": {"r²SCAN": 11.5, "PBEsol": 10.8, "RPBE": 11.4, "spread": 0.7}, "400 °C": {"r²SCAN": 12.4, "PBEsol": 12.0, "RPBE": 12.3, "spread": 0.4}}, "in_r²SCAN": {"with_no_vacancy": {"distance_from_the_site_Å": 0.3, "neighbours": {"Si": {"count": 4, "shortest_Å": 2.55, "mean_Å": 2.71}, "Ti": {"count": 6, "shortest_Å": 2.67, "mean_Å": 2.87}}, "charge_e": 0.84, "volume_Å³": 3.3, "moment_μB": 0.0}, "at_the_start": {"neighbours": {"Si": {"count": 4, "shortest_Å": 2.73, "mean_Å": 2.77}, "Ti": {"count": 5, "shortest_Å": 2.8, "mean_Å": 2.94}}, "charge_e": 0.85, "volume_Å³": 3.5, "moment_μB": 0.0, "atoms_near": "Si 1.81 -1.52 1.36; Si 0.27 -2.72 -0.29; Si 2.10 1.66 -0.80; Ti -1.52 -1.56 -1.76; Ti 1.60 1.36 1.86; Si -1.12 1.54 2.07; Si -1.82 -1.92 1.08; Ti -0.11 1.90 -2.24; Ti -0.26 -0.77 2.92; Ti -2.99 0.44 0.78; Si -1.72 2.63 -0.33; Si -2.56 0.79 -1.75; Si 0.32 -0.38 -3.20; Ti 0.60 3.53 0.30"}, "at_the_top": {"neighbours": {"Si": {"count": 4, "shortest_Å": 2.55, "mean_Å": 2.62}, "Ti": {"count": 3, "shortest_Å": 2.82, "mean_Å": 2.88}}, "charge_e": 0.85, "volume_Å³": 3.6, "moment_μB": 0.0, "atoms_near": "Si 1.51 2.02 -0.34; Si -0.39 -2.53 0.19; Si 1.18 -1.31 1.87; Si -0.33 -0.12 -2.75; Ti -2.16 -1.29 -1.27; Ti -0.75 2.17 -1.76; Ti 0.93 1.59 2.27; Si -2.43 -1.69 1.52; Si 2.05 -2.74 -0.22; Ti 0.77 -2.41 -2.42; Ti -0.90 -0.52 3.36"}, "moving_most_across_the_top": "the guest", "at_the_end": {"neighbours": {"Si": {"count": 4, "shortest_Å": 2.48, "mean_Å": 2.64}, "Ti": {"count": 5, "shortest_Å": 2.84, "mean_Å": 3.09}}, "charge_e": 0.85, "volume_Å³": 3.4, "moment_μB": 0.0}, "jump_Å": 2.61, "neighbours_left_behind": 6, "other_atoms_that_moved_over_1_Å": [], "band": [[0.0, 0.0], [0.5, 0.06], [0.8, 0.09], [1.4, 0.01], [2.0, -0.13], [2.4, -0.18], [2.5, -0.26], [2.6, -0.32]], "moved_with_spin": false, "rise_in_the_cell's_pressure_from_start_to_top_GPa": 0.13, "estimated_change_at_a_relaxed_volume_eV": {"barrier": 0.0}}}, {"hop": 2, "cell": 1, "between_sites_of": "Ti", "no_binding": "The guest's places with and without the vacancy are 1.1 Å apart, so the difference between two sites might count as binding.", "doubts": ["At the start, the guest lies over 1 Å from its place in the hop of the host's own atom."], "barrier_eV": {"r²SCAN": 0.47, "PBEsol": 0.53, "RPBE": 0.48}, "end_over_start_eV": {"r²SCAN": 0.28, "PBEsol": 0.47, "RPBE": 0.34}, "substitution_energy_eV": {"r²SCAN": 1.25, "PBEsol": 1.29, "RPBE": 1.15}, "barrier_of_the_host's_own_atom_eV": {"r²SCAN": 0.69, "PBEsol": 0.48, "RPBE": 0.59}, "vacancy's_formation_energy_with_no_guest_eV": {"r²SCAN": 2.22, "PBEsol": 2.21, "RPBE": 2.04}, "log10_of_the_hop's_rate_per_s": {"100 °C": {"r²SCAN": 6.6, "PBEsol": 5.7, "RPBE": 6.4, "spread": 0.9}, "400 °C": {"r²SCAN": 9.7, "PBEsol": 9.1, "RPBE": 9.5, "spread": 0.6}}, "in_r²SCAN": {"with_no_vacancy": {"distance_from_the_site_Å": 0.1, "neighbours": {"Si": {"count": 6, "shortest_Å": 2.49, "mean_Å": 2.6}, "Ti": {"count": 4, "shortest_Å": 2.87, "mean_Å": 3.04}}, "charge_e": 0.85, "volume_Å³": 3.1, "moment_μB": 0.0}, "at_the_start": {"neighbours": {"Si": {"count": 6, "shortest_Å": 2.53, "mean_Å": 2.64}, "Ti": {"count": 3, "shortest_Å": 2.87, "mean_Å": 2.91}}, "charge_e": 0.85, "volume_Å³": 3.3, "moment_μB": 0.0, "atoms_near": "Si 1.14 2.16 -0.66; Si -1.87 1.10 1.39; Si 0.53 -0.16 -2.53; Si 1.11 -2.21 0.92; Si 1.37 -0.28 2.33; Si -2.11 -1.79 0.06; Ti 0.40 2.07 1.94; Ti 0.15 -2.51 -1.51; Ti -1.01 -1.01 2.56; Si -1.75 -0.60 -2.81; Ti -1.52 3.01 -0.30; Si -3.23 1.06 -0.57"}, "at_the_top": {"neighbours": {"Si": {"count": 4, "shortest_Å": 2.4, "mean_Å": 2.46}, "Ti": {"count": 3, "shortest_Å": 2.9, "mean_Å": 2.97}}, "charge_e": 0.84, "volume_Å³": 3.2, "moment_μB": 0.0, "atoms_near": "Si -0.52 -2.09 1.07; Si 0.06 2.35 -0.52; Si -0.52 0.04 -2.45; Si 0.50 -0.27 2.47; Ti -0.82 -2.36 -1.46; Si 2.79 -0.87 0.55; Ti 2.21 1.60 1.20; Ti -0.56 2.13 2.07; Si 2.55 0.79 -1.53; Si 1.70 -2.50 -1.09; Si -2.93 -1.62 0.26; Si -2.82 1.22 1.52; Ti -1.99 -0.79 2.79"}, "moving_most_across_the_top": "the guest", "at_the_end": {"neighbours": {"Si": {"count": 5, "shortest_Å": 2.45, "mean_Å": 2.57}, "Ti": {"count": 3, "shortest_Å": 2.88, "mean_Å": 2.98}}, "charge_e": 0.85, "volume_Å³": 3.2, "moment_μB": 0.0}, "jump_Å": 2.0, "neighbours_left_behind": 5, "other_atoms_that_moved_over_1_Å": ["Si 1.1", "Ti 1.0"], "band": [[0.0, 0.0], [0.1, 0.08], [0.2, 0.11], [0.2, 0.22], [0.1, 0.24], [0.5, 0.38], [1.0, 0.48], [1.3, 0.46], [1.6, 0.41], [1.9, 0.32], [2.0, 0.3]], "moved_with_spin": false, "rise_in_the_cell's_pressure_from_start_to_top_GPa": 0.15, "estimated_change_at_a_relaxed_volume_eV": {"barrier": 0.01}}}, {"hop": 3, "cell": 2, "between_sites_of": "Ti", "no_barrier": "From both sites the guest relaxed to within 1 Å of one place, so it makes no hop between them.", "substitution_energy_eV": {"r²SCAN": 1.11, "PBEsol": 1.19, "RPBE": 1.02}, "binding_to_the_vacancy_eV": {"r²SCAN": -0.14, "PBEsol": -0.15, "RPBE": -0.14}, "barrier_of_the_host's_own_atom_eV": {"r²SCAN": 1.09, "PBEsol": 1.05, "RPBE": 1.0}, "vacancy's_formation_energy_with_no_guest_eV": {"r²SCAN": 1.97, "PBEsol": 2.03, "RPBE": 1.84}, "in_r²SCAN": {"with_no_vacancy": {"distance_from_the_site_Å": 0.1, "neighbours": {"Si": {"count": 5, "shortest_Å": 2.45, "mean_Å": 2.66}, "Ti": {"count": 8, "shortest_Å": 2.84, "mean_Å": 3.05}}, "charge_e": 0.84, "volume_Å³": 3.3, "moment_μB": 0.0}, "at_the_start": {"neighbours": {"Si": {"count": 3, "shortest_Å": 2.5, "mean_Å": 2.65}, "Ti": {"count": 5, "shortest_Å": 2.78, "mean_Å": 3.01}}, "charge_e": 0.85, "volume_Å³": 3.5, "moment_μB": 0.0, "atoms_near": "Si 2.02 0.38 -1.41; Si -1.28 -1.22 -1.96; Ti -2.76 -0.37 -0.07; Si 2.27 1.53 0.66; Ti 0.94 0.44 2.63; Si -1.20 1.89 -1.83; Si -1.47 -0.69 2.41; Si -2.10 2.01 0.32; Ti 1.23 -1.89 -2.07; Ti 2.81 -1.07 0.65; Ti 0.21 0.43 -3.25; Ti 0.25 3.14 1.12; Si 1.21 -3.15 0.40; Si 1.36 -2.03 2.54"}}}, {"hop": 4, "cell": 3, "between_sites_of": "Ti", "barrier_eV": {"r²SCAN": 0.23, "PBEsol": 0.25, "RPBE": 0.2}, "end_over_start_eV": {"r²SCAN": 0.09, "PBEsol": 0.12, "RPBE": 0.07}, "substitution_energy_eV": {"r²SCAN": 1.07, "PBEsol": 1.16, "RPBE": 0.99}, "binding_to_the_vacancy_eV": {"r²SCAN": 0.06, "PBEsol": 0.09, "RPBE": 0.06}, "activation_over_the_host's_own_atom_eV": {"r²SCAN": -0.92, "PBEsol": -1.03, "RPBE": -0.88}, "barrier_of_the_host's_own_atom_eV": {"r²SCAN": 1.08, "PBEsol": 1.18, "RPBE": 1.02}, "vacancy's_formation_energy_with_no_guest_eV": {"r²SCAN": 2.47, "PBEsol": 2.56, "RPBE": 2.29}, "log10_of_the_hop's_rate_per_s": {"100 °C": {"r²SCAN": 9.8, "PBEsol": 9.6, "RPBE": 10.1, "spread": 0.5}, "400 °C": {"r²SCAN": 11.4, "PBEsol": 11.3, "RPBE": 11.6, "spread": 0.3}}, "in_r²SCAN": {"with_no_vacancy": {"distance_from_the_site_Å": 0.2, "neighbours": {"Si": {"count": 4, "shortest_Å": 2.67, "mean_Å": 2.72}, "Ti": {"count": 4, "shortest_Å": 2.94, "mean_Å": 3.13}}, "charge_e": 0.87, "volume_Å³": 3.6, "moment_μB": 0.0}, "at_the_start": {"neighbours": {"Si": {"count": 4, "shortest_Å": 2.68, "mean_Å": 2.76}, "Ti": {"count": 2, "shortest_Å": 3.18, "mean_Å": 3.22}}, "charge_e": 0.88, "volume_Å³": 3.8, "moment_μB": 0.0, "atoms_near": "Si 2.11 1.57 0.51; Si 0.12 -1.17 2.48; Si -1.49 -0.70 -2.23; Si -1.18 -2.46 -0.75; Si -2.65 1.27 -0.25; Si 0.97 2.46 -1.62; Si 2.04 -1.54 -1.79; Si 0.45 0.26 -3.10; Ti -2.18 0.40 2.28; Ti 1.13 -3.05 0.28; Ti 3.41 -0.56 0.25; Ti 0.98 1.29 3.07; Si -3.39 -1.03 0.55"}, "at_the_top": {"neighbours": {"Si": {"count": 3, "shortest_Å": 2.49, "mean_Å": 2.59}, "Ti": {"count": 2, "shortest_Å": 2.92, "mean_Å": 2.98}}, "charge_e": 0.87, "volume_Å³": 3.8, "moment_μB": 0.0, "atoms_near": "Si 2.47 0.30 0.22; Si -2.46 0.02 -0.59; Si 1.32 1.23 -2.06; Ti -1.97 -0.85 1.98; Ti 1.25 0.05 2.78; Si -0.90 1.47 2.55; Si 0.36 -2.37 2.07; Ti -1.27 0.84 -2.97; Si -2.04 2.56 -0.69; Si -1.19 -1.94 -2.52; Si -0.07 3.51 0.24"}, "moving_most_across_the_top": "the guest", "at_the_end": {"neighbours": {"Si": {"count": 6, "shortest_Å": 2.61, "mean_Å": 2.65}, "Ti": {"count": 3, "shortest_Å": 3.05, "mean_Å": 3.08}}, "charge_e": 0.85, "volume_Å³": 3.5, "moment_μB": 0.0}, "jump_Å": 2.31, "neighbours_left_behind": 4, "other_atoms_that_moved_over_1_Å": [], "band": [[0.0, 0.0], [0.3, 0.02], [0.5, 0.09], [0.8, 0.16], [1.1, 0.22], [1.3, 0.24], [1.5, 0.23], [1.7, 0.21], [1.9, 0.15], [2.1, 0.11], [2.3, 0.09]], "other_bands'_tops_eV": ["0.24"], "moved_with_spin": false, "rise_in_the_cell's_pressure_from_start_to_top_GPa": 0.16, "estimated_change_at_a_relaxed_volume_eV": {"barrier": 0.0}}}], "run_times": ["r²SCAN relaxations and elastic bands in our DFT code, for a hop into a vacancy, 4 runs (107 atoms): 23 to 32 s each on one H200.", "searches for lower electronic states, and single points in r²SCAN, PBEsol and RPBE, in our DFT code, 6 runs (107 to 108 atoms): 31 to 106 s each on one H200.", "a search for paths on the learned potential PET-MAD-S 1.6, 4 runs (107 atoms): 81 to 638 s each on 4 vCPUs (AMD EPYC, Intel Xeon).", "r²SCAN relaxations and elastic bands in our DFT code, for a hop into a vacancy, 4 runs (107 atoms): 16 to 43 s each on one H100.", "searches for lower electronic states, and single points in r²SCAN, PBEsol and RPBE, in our DFT code, 9 runs (107 to 108 atoms): 33 to 102 s each on one H100.", "r²SCAN relaxations in our DFT code, of a guest on the host's site, 4 runs (108 atoms): 139 to 407 s each on 8 vCPUs (AMD EPYC, Intel Xeon).", "r²SCAN relaxation of an element's crystal in our DFT code, 2 runs (1 to 2 atoms): 8 to 12 s each on 8 vCPUs (AMD EPYC).", "PBEsol relaxation of an element's crystal in our DFT code, 2 runs (1 to 2 atoms): 7 to 8 s each on 8 vCPUs (AMD EPYC).", "RPBE relaxation of an element's crystal in our DFT code, 2 runs (1 to 2 atoms): 6 to 8 s each on 8 vCPUs (AMD EPYC)."]}